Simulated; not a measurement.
{"fragment": "Al(CH3)", "formula": "AlCH3", "covered_by": "Al(CH3)*, 5 in the cell, or 5.3 a nm²", "face": "NiAl(110)", "about": "Part of a network of reactions for the thermal atomic layer deposition of NiAl on itself. The slab was cut from the crystal at rev-vdW-DF2's lattice (a = 2.881 Å), and is 6.2 Å thick, with its lowest 50% of atoms held and Al and Ni outermost. In rev-vdW-DF2 it had the lowest surface energy of 8 endings of 5 low-index faces that aren't polar, each in its smallest cell, at chemical potentials midway between those of the film's equilibria with its two neighbouring solids. In rev-vdW-DF2's tests of this slab with Cl, CO and an adatom, a finer k-mesh than the energies' moved an energy of adsorption by up to 0.02 eV (1.2%), a wider cell (where the site was the same) by 0.01 eV (1.1%), and more held layers by 0.04 eV (2.9%), where the percentages are of those energies' mean size.", "method": "Plane-wave PAW DFT in our DFT code. rev-vdW-DF2 made the structures and vibrations, from starts that learned potentials proposed, and r²SCAN+rVV10, optB88-vdW and RPBE are single points on those structures. optB88-vdW is close kin to rev-vdW-DF2, so their agreement shows little. RPBE has no dispersion, so it binds large fragments too weakly, to the slab and to each other. A star marks what is adsorbed. Energies are electronic, with no zero-point energy unless they say so. PET-MAD ran with D3 dispersion. The slab is Al32Ni32, with its lowest 32 atoms held, in a cell of 0.94 nm² by 22.5 Å, with a dipole correction. Its k-mesh is 2×2 shifted for structures and 3×3 for energies, which are extrapolated from a Gaussian smearing of 0.2 eV. Each energy had a search for lower electronic states. rev-vdW-DF2's also tested for a magnet, and the other methods have spin only where it found one. In a bond or a structure the slab's atoms are marked (s) and the layer's (l), and z is from the slab's highest atom under the layer alone. Atoms count as bonded within 1.22 times the sum of their covalent radii plus 0.1 Å, and hollows of different stacking aren't told apart. Wavenumbers are with the slab held still, so by the reduced mass the stretch of a bond to one of its atoms is too low, by up to about half where that atom is much the lighter. The layer is held still too, so the stretch of a heavy atom's bond to one of its light atoms can be several times too low. The layer's copies are spectators, and whatever the equation names is added to them. Every structure has that same count, which stay whole on the slab but are arranged anew, and its energy is taken against the layer alone, as its own search arranged it, which needn't be the lowest way. What is added can squeeze the spectators into the rest of a small cell, which can cost more than on a wide face at this coverage. Only a metal atom that is added, bare or in a complex, may bond to spectators, and not if one of its ligands is their like. Any other bond to one counts as another species, and so as another step. Whether such a layer would form, or last at a process's temperature, isn't tested here.", "the_layer_alone_in_rev-vdW-DF2": {"copies_by_their_bonds": {"Al to 2 Al and 2 Ni": 5}, "contacts_of_bonding_length_between_copies": {"Al–Al": 2}}, "known_errors": ["Against 9 binding energies of H, O and small molecules on Ru, Rh and Ir, derived from measurements, the mean absolute error was 0.33 eV (29% of the mean size) in rev-vdW-DF2, 0.49 (43%) in r²SCAN+rVV10, 0.33 (29%) in optB88-vdW and 0.29 (25%) in RPBE. In rev-vdW-DF2, all of them were too strong. RPBE's error is mostly that of NH₃ and two alkanes, which it binds too weakly or not at all. In rev-vdW-DF2, 7 differences between them of over 0.2 eV (0.61 on average) were 25% off, and 100% had the right sign. So rev-vdW-DF2 missed our pass mark (0.2 eV and 25%, with differences under 50% off and 85% right in sign). Trends between faces are barely tested. No measured case had a halogen, a precursor or a large ligand, or was on Mo or a compound.", "In all 26 whole reactions that were checked against tabulated enthalpies (of metal halides, carbonyls and RuO₄), all four methods put the way from the gaseous precursor to the film too far uphill, by a mean 1.6 to 1.9 eV a molecule (47% to 57% of the mean size). Their spread doesn't show this error, and how it's shared among the steps is unknown.", "That check is of clean faces. Among spectators only two values were checked, water's binding among O on Ru and CO's barrier to burning among O on Rh (with 0.44 of a layer, against the measured 0.5), and the mean absolute error was 0.18 eV (20% of the mean size) in rev-vdW-DF2, 0.33 (37%) in r²SCAN+rVV10, 0.18 (21%) in optB88-vdW and 0.27 (30%) in RPBE. These are too few for a pass.", "A lower arrangement may exist. A fragment that is no step's reactant has seldom had such a start.", "Of 161 random states and tops on covered faces, a search twice as long from another seed found one lower by over 0.1 eV for 29 (18%), by 1.12 eV at most, and only a higher one for 25. It found one for 1 of the 2 that had none.", "In 14 random cases with no spin in the narrower cells, VASP's r²SCAN+rVV10 gave the saddles' heights over their two ends within 0.008 eV of this program's on average (1.0% of their mean size), and 0.04 eV at worst."], "search": "The learned potential PET-MAD relaxed 64 starts, and then 32 changes to the lowest. Another learned potential relaxed the lowest again. DFT relaxed 4 of the proposed structures.", "reaction": "Al(solid) + CH4(g) → Al(CH3)* + 0.5 H2(g)", "its_energy_eV": {"covered": {"rev-vdW-DF2": -0.36, "r²SCAN+rVV10": -0.41, "optB88-vdW": -0.46, "RPBE": 0.19, "range": "0.65 eV, 183% of their mean size (0.10 eV without RPBE)", "signs": "differ, but only by RPBE's"}, "clean": {"rev-vdW-DF2": -0.31, "r²SCAN+rVV10": -0.39, "optB88-vdW": -0.39, "RPBE": -0.04}}, "rise_from_the_clean_face_eV": {"rev-vdW-DF2": -0.05, "r²SCAN+rVV10": -0.02, "optB88-vdW": -0.08, "RPBE": 0.24, "range": "0.32 eV, of values near zero (0.06 eV without RPBE)", "signs": "differ, but only by RPBE's"}, "in_rev-vdW-DF2": {"bonded": "Al to 2 Al and 2 Ni; Al to a spectator's Al", "bonded_on_the_clean_face": "Al to 2 Al and 2 Ni", "bonds_to_the_slab_Å": {"Al1–Ni(s)": [2.34, 2.37], "Al1–Al(s)": [2.79, 2.84]}, "own_bonds_Å": {"Al1–C2": 1.97, "C2–H3": 1.1, "C2–H4": 1.1, "C2–H5": 1.1}, "bader_charge_e": 0.89, "bader_charges_e": {"Al1": 1.6, "C2": -0.73, "H3": 0.01, "H4": 0.0, "H5": 0.01}, "work_function_eV": {"the_layer_alone": 4.17, "with_it": 4.16}, "wavenumbers_cm-1": "65 130 147 151 174 243 610 625 634 1161 1392 1394 2928 3000 3014", "to_the_nearest_spectators_Å": ["Al1–Al(l) 3.14", "H4–H(l) 2.27", "Al1–Al(l) 4.10"], "structure_Å": "Al1 0.00 0.00 1.73; C2 0.25 0.35 3.65; H3 -0.65 0.81 4.08; H4 1.09 1.05 3.80; H5 0.46 -0.57 4.22; Al(s) -1.88 1.03 -0.12; Al(s) 1.52 -1.38 -0.16; Ni(s) 0.66 1.00 -0.28; Ni(s) -0.98 -1.28 -0.01; Al(l) -1.86 -2.52 1.81; H(l) 2.43 2.88 3.77; Al(l) 3.20 -2.57 1.81"}, "run_times": ["a search for a fragment's layers with the learned potential PET-MAD (119 atoms): 1,716 s on 16 vCPUs (AMD EPYC).", "anneals by molecular dynamics, and relaxations with a learned potential, and not DFT, 2 runs (89 to 94 atoms): 105 to 139 s each on one shared H100.", "relaxations with a learned potential, and not DFT, 3 runs (89 to 94 atoms): 1 s each on one shared H100.", "rev-vdW-DF2 relaxation of a slab in our DFT code, 13 runs (89 to 94 atoms): 18 to 218 s each on 16 vCPUs (AMD EPYC, Intel Xeon).", "rev-vdW-DF2 single point on a slab in our DFT code, with a search for lower electronic states, 5 runs (89 to 94 atoms): 101 to 406 s each on 16 vCPUs (AMD EPYC, Intel Xeon).", "a search for a fragment's poses with the learned potential PET-MAD (69 atoms): 110 s on 16 vCPUs (AMD EPYC).", "a search for a fragment's poses among spectators with the learned potential PET-MAD (94 atoms): 449 s on 16 vCPUs (Intel Xeon).", "r²SCAN+rVV10 single point on a slab in our DFT code, with a search for lower electronic states, 2 runs (89 to 94 atoms): 168 to 343 s each on 16 vCPUs (Intel Xeon).", "optB88-vdW single point on a slab in our DFT code, with a search for lower electronic states, 2 runs (89 to 94 atoms): 43 to 49 s each on 16 vCPUs (Intel Xeon).", "RPBE single point on a slab in our DFT code, with a search for lower electronic states, 2 runs (89 to 94 atoms): 35 to 54 s each on 16 vCPUs (Intel Xeon).", "rev-vdW-DF2 force constants of an adsorbate by finite differences in our DFT code (94 atoms): 280 s on 16 vCPUs (AMD EPYC)."]}